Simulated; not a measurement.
{"formula": "CsOsTaO6", "space_group": "Imma", "property": "Mössbauer parameters", "of": {"nucleus": "189Os"}, "method": {"name": "r²SCAN", "program": "dft", "known_error": "These runs use the DFT code's usual PAW data, as the ground state did."}, "notes": ["The parameters are for atoms at rest. Velocities are for the γ ray of 36.2 keV. The coupling is eQVzz, for the ground level's tabulated quadrupole moment Q of +860 mb (Stone, IAEA, INDC(NDS)-0833, 2021).", "The hyperfine field rests on the calculated magnetic order, leaves out its orbital and dipolar parts, which can be as large, and isn't given as a value. It has hardly been tested at this nucleus, and may be several times off.", "The isomer shift is against a source of ¹⁸⁹Ir, from the density at the nucleus by a straight line that is fitted to the measured shifts of 5 sites. So few sites, none of them in an alloy, make the known error itself unsure, and three of them are complex ions, which we calculated in salts of our own choice. We haven't compared this nucleus's calculated couplings with measured ones.", "Spin–orbit coupling is left out, which can move the gradients at and beside Os and Ta. In our tests it moved some heavy elements' by next to nothing, and Bi's in Bi₂Se₃ by over half.", "The gradients are those of the magnetic state, whose order, uneven filling of the orbitals or slight distortion can give a site a gradient or an asymmetry that the structure's symmetry forbids.", "The gradient at Os depends on how its open d shell is filled, which spin–orbit coupling, left out here, can change. In our tests on four salts of Fe with nearly degenerate d orbitals, the splittings were mostly 1.6 to 3 times too large.", "The remaining notes are on the crystal's structure and ground state.", "Without a U, r²SCAN can turn an insulating oxide or halide with moments into a metal.", "The magnetic orders were compared without spin–orbit coupling, which is strong on Os, and can change which is lowest.", "r²SCAN can give a metal moments that are too large, or that the real one lacks, and can choose the wrong order."], "caution": "The crystal's structure or ground state is in some doubt; see the notes after the results.", "values": {"sites": {"Os": {"isomer_shift_mm_per_s": -0.83, "quadrupole_coupling_mm_per_s": -10.26, "Vzz_1e21_V_per_m2": -14.4, "asymmetry": 0.45, "Vzz_axis": "at 50° to its shortest bond (to O)", "contact_hyperfine_field_T": null}}}, "structure": {"cell": {"a": 7.23, "b": 7.381, "c": 10.348}, "sites": [["Cs", "4e", 0, 0.25, 0.6247], ["Os", "4c", 0.25, 0.25, 0.25], ["Ta", "4a", 0, 0, 0], ["O", "4e", 0, 0.25, 0.3118], ["O", "4e", 0, 0.25, 0.9357], ["O", "16j", 0.1923, 0.0686, 0.1268]], "relaxed_in": "r²SCAN", "starting_structure": "a calculated one from the Alexandria database"}, "ground_state": {"method": "r²SCAN", "program": "dft", "energy_above_hull_meV_per_atom": 7, "magnetic_order": "ferromagnetic", "kind_of_order_is_decided_in_this_method": false}, "notes_on_the_results": {"notes": ["At Os the calculation gives a contact hyperfine field of −69.0 T, counted as positive along the crystal's net spin moment.", "By Löwdin's projections in the DFT code, Os's d orbitals hold 5.56 electrons, and dxy + dx²−y² − (dxz + dyz)/2 − dz² is −0.09, with z along the axis of Vzz. These counts move charge from anions to cations, so they compare only between sites with like neighbours, and to about 0.03 electron. A positive imbalance makes Vzz more positive, but uneven p orbitals, which aren't counted, often outweigh it.", "The remaining notes are on the crystal's structure and ground state.", "The magnetic order is undecided, since the lowest states are too close to rank with confidence."]}, "run_times": {"this_property": ["r²SCAN single point with electric field gradients (18 atoms, 9×9×9 k-mesh, spin-polarised): 33 s on 16 vCPUs (Intel Xeon).", "r²SCAN single point with electric field gradients on a coarser k-mesh as a check (18 atoms, 7×7×7 k-mesh, spin-polarised): 78 s on 4 vCPUs (Intel Xeon).", "r²SCAN single point (18 atoms, 384 k-points, spin-polarised): 68 s on 16 vCPUs (Intel Xeon).", "Together these used 32 vCPU-minutes."]}}